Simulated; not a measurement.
{"formula": "Y3Ru2Zn9", "space_group": "Immm", "property": "Mössbauer parameters", "of": {"nucleus": "99Ru"}, "method": {"name": "r²SCAN", "program": "dft", "known_error": "In our tests its isomer shifts missed 11 measured ones by 0.06 mm/s on average, of a range of 1.9."}, "notes": ["The parameters are for atoms at rest. Velocities are for the γ ray of 89.4 keV. The coupling is eQVzz, for the excited level's tabulated quadrupole moment Q of +231 mb (Stone, IAEA, INDC(NDS)-0833, 2021).", "The isomer shift is against Ru metal, from the density at the nucleus by a straight line that is fitted to the measured shifts of 11 sites. Four of those are complex ions, which we calculated in salts of our own choice. We haven't compared this nucleus's calculated couplings with measured ones."], "caution": "Some of these results are doubtful; see the notes after them.", "values": {"sites": {"Ru": {"isomer_shift_mm_per_s": -0.38, "quadrupole_coupling_mm_per_s": -0.16, "Vzz_1e21_V_per_m2": -2.04, "asymmetry": 0.12, "Vzz_axis": "along c"}}}, "structure": {"cell": {"a": 4.286, "b": 9.044, "c": 12.505}, "sites": [["Y", "2a", 0, 0, 0], ["Y", "4i", 0, 0, 0.3089], ["Ru", "4h", 0, 0.1826, 0.5], ["Zn", "2d", 0.5, 0, 0.5], ["Zn", "8l", 0, 0.2777, 0.1239], ["Zn", "8l", 0, 0.3594, 0.3393]], "relaxed_in": "r²SCAN", "starting_structure": "a calculated one from the Alexandria database"}, "ground_state": {"method": "r²SCAN", "program": "dft", "energy_above_hull_meV_per_atom": 20, "magnetic_order": "none"}, "notes_on_the_results": {"notes": ["At Ru, a coarser mesh of k-points changes the quadrupole coupling by 0.01 mm/s.", "By Löwdin's projections, Ru's d orbitals hold 7.88 electrons, and dxy + dx²−y² − (dxz + dyz)/2 − dz² is −0.08, with z along the axis of Vzz. These counts move charge from anions to cations, so they compare only between sites with like neighbours, and to about 0.03 electron. A positive imbalance makes Vzz more positive, but uneven p orbitals, which aren't counted, often outweigh it."]}, "run_times": {"this_property": ["r²SCAN single point with electric field gradients, 2 runs (14 atoms): 14 s (400 k-points) and 20 s (864 k-points) on 16 vCPUs (AMD EPYC).", "r²SCAN single point (14 atoms, 400 k-points): 17 s on 16 vCPUs (AMD EPYC).", "Together these used 14 vCPU-minutes."]}}